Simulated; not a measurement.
{"formula": "Y3Au4Ga4", "space_group": "Immm", "property": "Mössbauer parameters", "of": {"nucleus": "197Au"}, "method": {"name": "r²SCAN", "program": "dft", "known_error": "Those of linear gold(I) were 11 to 38% too small, and those of square-planar gold(III) up to 1.9 mm/s off, most of all where the measured one is near zero."}, "notes": ["Spin–orbit coupling is left out, which can move the gradients at and beside Au. In our tests it moved some heavy elements' by next to nothing, and Bi's in Bi₂Se₃ by over half.", "The line was fitted to shifts from −1.47 to +2.45 mm/s, so one outside that range may be further off."], "values": {"sites": {"Au1": {"isomer_shift_mm_per_s": null, "quadrupole_splitting_mm_per_s": 4.8, "Vzz_1e21_V_per_m2": 45.0, "asymmetry": 0.2, "Vzz_axis": "along a"}, "Au2": {"isomer_shift_mm_per_s": null, "quadrupole_splitting_mm_per_s": 2.1, "Vzz_1e21_V_per_m2": 18.3, "asymmetry": 0.71, "Vzz_axis": "along a"}}}, "structure": {"cell": {"a": 3.665, "b": 4.389, "c": 27.785}, "sites": [["Y", "2a", 0, 0, 0], ["Y", "4j", 0.5, 0, 0.3571], ["Au", "4i", 0, 0, 0.4504], ["Au", "4j", 0.5, 0, 0.1877], ["Ga", "4i", 0, 0, 0.2573], ["Ga", "4j", 0.5, 0, 0.0952]], "relaxed_in": "r²SCAN", "starting_structure": "a calculated one from the Alexandria database"}, "ground_state": {"method": "r²SCAN", "program": "dft", "energy_above_hull_meV_per_atom": 31, "magnetic_order": "none"}, "notes_on_the_results": {"notes": ["The parameters are for atoms at rest. Velocities are for the γ ray of 77.3 keV. The splitting has the sign of eQVzz, for the ground level's tabulated quadrupole moment Q of +547 mb (Stone, IAEA, INDC(NDS)-0833, 2021). A site's number counts its element's sites in the structure's order.", "At Au1 the isomer shift comes out as +4.62 mm/s.", "At Au2 the isomer shift comes out as +4.47 mm/s.", "By Löwdin's projections in the DFT code, Au1's d orbitals hold 9.57 electrons, and dxy + dx²−y² − (dxz + dyz)/2 − dz² is −0.06, with z along the axis of Vzz; Au2's d orbitals hold 9.53 electrons, and dxy + dx²−y² − (dxz + dyz)/2 − dz² is −0.05, with z along the axis of Vzz. These counts move charge from anions to cations, so they compare only between sites with like neighbours, and to about 0.03 electron. A positive imbalance makes Vzz more positive, but uneven p orbitals, which aren't counted, often outweigh it.", "The isomer shift is against a source in Pt, from the density at the nucleus by a straight line that is fitted to the measured shifts of 12 sites. It misses those by nearly a fifth of their range, so the shift isn't given as a value."]}, "run_times": {"this_property": ["r²SCAN single point with electric field gradients (11 atoms, 960 k-points): 86 s on 4 vCPUs (Intel Xeon).", "r²SCAN single point with electric field gradients on a coarser k-mesh as a check (11 atoms, 392 k-points): 38 s on 4 vCPUs (Intel Xeon).", "r²SCAN single point (11 atoms, 392 k-points): 65 s on 4 vCPUs (AMD EPYC).", "Together these used 13 vCPU-minutes."]}}